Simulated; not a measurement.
{"title": "A matched pair for the selective deposition of Ru: Ru(tmm)(CO)₃, with Hacac as the inhibitor, on Ru(0001) and on TiO₂", "precursor": "Ru(tmm)(CO)₃ [tricarbonyl(trimethylenemethane)ruthenium]", "inhibitor": "Hacac [acetylacetone (enol)]", "co-reactant": "H₂ [hydrogen]", "series": ["Selective deposition: each precursor, after Hacac [acetylacetone (enol)], on two surfaces. The first is bare Ru(0001), and the second is amorphous TiO₂ with 4.1 OH per nm²", "Selective deposition: Ru(tmm)(CO)₃ [tricarbonyl(trimethylenemethane)ruthenium], after each inhibitor, on two surfaces. The first is bare Ru(0001), and the second is amorphous TiO₂ with 4.1 OH per nm²", "Selective deposition: Ru(tmm)(CO)₃ [tricarbonyl(trimethylenemethane)ruthenium], after Hacac [acetylacetone (enol)], on two surfaces. The first is bare Ru(0001), and the second is each member in turn"], "method": "Plane-wave PAW DFT, on periodic slabs. Learned potentials quenched any glass and proposed the poses and paths, and r²SCAN+rVV10 refined the lowest, so it gives the structures, bond lengths and charges. The other functionals' energies are single points on those structures, with hybrids only where the slab has a gap. A lower pose or path may exist, and only a few sorts of first reaction were searched. On a layer those were up to three sorts at what is left of the surface, and one attack on the inhibitor.", "known_errors": "Such calculations failed our test of whether they predict a measured selectivity. A kinetic rule, which we fixed beforehand, turned their energies into a call of growth on one surface, on the other, or with no selectivity. It was right for 22 of 50 published cases (44%), where always saying “no selectivity” is right for 25. Of the 25 selective cases it got 6 and had 3 backwards, and it called 9 of the other 25 selective. Where all the functionals agreed it was right for 19 of 38. On 24 further cases it got 11, as does that same guess. This tests the slabs, the energies and that rule together, and says nothing of any one energy's accuracy. The simpler comparisons of rates that are given here weren't tested themselves, and neither they nor the methods' agreement should be read as a forecast of whether or where a film grows. Each surface is one small, ideal patch, which is taken to stay as it is. A rate is that of the most reactive site that was found, however scarce, so a face with few such sites can seem as reactive as one with many. Steps, grain boundaries, dirt, later reactions, the precursor's decomposition in the gas and the growth of nuclei are left out, so a ratio of first steps' rates isn't a film's selectivity. This method's transition states missed our check against measurements: r²SCAN+rVV10 put 18 of 19, mostly of small molecules on silicon and metals, lower against the gas than experiments do, and was off by 0.38 eV on average (76% of their mean size, or 3.7 decades in a rate at 250 °C), and rev-vdW-DF2 by 0.30 eV (59%). A second check judged r²SCAN+rVV10's mean errors by pass marks that we fixed beforehand. Its measurements are mostly of small molecules, and its desorptions mostly of weakly bound ones, near 200 K. The 55 free-energy barriers to desorption from metals were 22% off, mostly too high, which passes, but is no better than guessing one value for all (rev-vdW-DF2 was 30% off, mostly too low, and misses). Without Au and Ag r²SCAN+rVV10's error is 32%, which would miss. The 31 on bare oxides and graphite were 18% off, which passes (rev-vdW-DF2 was 29% off, and misses). The 20 prefactors of desorption were 1.5 decades off, mostly too high, which only just passes, but is no better than guessing one value for all. The 16 free-energy barriers to a first reaction on metals were 26% off, mostly too low, which misses (rev-vdW-DF2 was 26% off, mostly too low, and misses). The 14 free-energy barriers to a layer's decomposition on metals were 51% off, mostly too high, which misses, and is no better than guessing one value for all (rev-vdW-DF2 was 50% off, and misses). The worst was four times too high, in a perfect layer that left its fragments no free site, and 3 more layers gave no value. The 10 chances that a precursor reacts at a collision were 4.2 decades off, too high in 8, which misses, and is no better than guessing one value for all (rev-vdW-DF2 was 4.0 decades off, too high in 8, and misses). About half of those references are our estimates from the dose that saturates a face, whereas the calculation is for its best site. The 12 chances that H₂ or CH₄ reacts at a collision with a metal were 1.6 decades off, too high in 12, which passes (rev-vdW-DF2 was 1.0 decades off, too high in 10, and passes). The 43 full layers' densities were 27% off, which misses. On metals the outcome was right for 42 of 43 molecules that react on heating, and 18 of 27 that leave whole, which misses. Another 5 of its slowest cases hadn't ended. No rate was checked for a precursor of Mo, Ru or Hf, on a native oxide, or for any precursor on a layer.", "definitions": "Energies are electronic ones, in eV, with no zero-point term. A binding energy, a top and a reaction energy count from the surface and the molecule apart, and are negative where they lie lower. A reaction's top is its highest saddle, or what stands in for one, and its products may lie higher still. Its barrier is that top above the whole molecule's bound state, as it's given. No barrier was searched between that state and the gas or a path's start, so the desorption barrier is taken as the binding's size. A reaction's values are those of the site where its path was followed, and its product may lie lower at another. A table of the fastest reaction's rates takes each method's own fastest at each temperature. But on a layer each reaction's way in from the gas was followed too, and gives the top where it's the harder step. A layer's loss counts from the intact layer, with any co-reactant apart. It's that of one of the better-held molecules, so a weaker one may go sooner, and the last ones later. A method that has no value for it is given r²SCAN+rVV10's in the fates. Those and the uptakes are a freshly dosed layer's, before any co-reactant. A star marks what is bound to the surface, and ·H a molecule or ligand that has taken up a hydrogen.", "rates": {"about": "Rates are by transition-state theory, from each named method's energies on r²SCAN+rVV10's structures, with a value for each temperature. The spread is the range of the methods' logarithms. rev-vdW-DF2 and optB88-vdW are close kin, so their agreement shows little. Gases are ideal, with their translation, rigid rotation, symmetry number and spin. Calculated vibrations are r²SCAN+rVV10's harmonic ones, of the whole molecule and of the surface's light atoms that it engages. A small imaginary one counts as real, and any under 50 cm⁻¹ is raised to that. Estimated vibrations come from a rule of ours, which turns a gas's rigid motions into soft vibrations and is fitted to calculated ones, so their prefactors are only typical ones. On 919 calculated states, most of them outside that fit, it misses the free energy's thermal part by 12% on average (about 13-fold in a rate at 280 °C), and by far more with bulky ligands, so it's shifted to match a like calculated state where there is one. For a bulky precursor that is bonded or reacting on an insulator's layer, that shift instead comes from fits of ours to how tightly its structure is held, made on about 4,000 calculated states. With each face left out in turn, they miss those states' thermal part by 5% on average (about threefold in a rate at 250 °C). They're less sure in the most crowded states, and at a top that is no saddle. On a conductor's layer the same fits are used, and are less sure, since they were made on insulators. They're corrected there by half of their mean miss on the clean face, for that precursor or else for others. Every site is taken to cover 0.2 nm², to match the calculated one, to ignore its neighbours and to trap each molecule that strikes it while it's empty. Desorption follows from that by detailed balance. “At once” marks a constant over kT/h, about 10¹³ s⁻¹, where this theory fails and no spread is given. A reaction's rate is how fast an unreacted site is converted for good, if that were its only reaction. A product can fall back until its by-product leaves, or until a further step uses it up, which is assumed to take a second. Only the time that a site spends unreacted is counted, unless a reaction's note says otherwise, so a rate can exceed that step's. A reaction with no barrier, whose product lies below the bound molecule, is taken straight from the gas, with no wait as that molecule, so its rate is an upper limit. A layer's group that leaves as a molecule counts as lost only once it's in the gas. An H atom that splits off an arriving molecule on a metal is assumed not to return. The rate includes the wait for a molecule, so it can't exceed the collisions, and methods that all reach that limit may still differ on the barrier. Tunnelling, other conformers and a weakly bound molecule's free gliding are left out, so the spread isn't the whole error. These are single steps on an ideal face, and not rates of growth.", "celsius": [150, 250, 350], "pressures_Pa": {"precursor": 10, "inhibitor": 100, "co-reactant": 100}}, "surfaces": {"Ru(0001)": {"is": "bare Ru(0001)", "work_function_eV": {"r²SCAN+rVV10": 5.15}}, "TiO₂": {"is": "amorphous TiO₂ with 4.1 OH per nm²", "note": "This is one patch of 1.5 nm² of one glass, whose sites differ from each other and from other patches'. It has a hollow about 5 Å deep. In r²SCAN+rVV10 its three water molecules gain 1.35, 1.05 and 0.44 eV in turn, so the last is too weakly bound to stay even in moist air, and the second would probably desorb in a hot, dry reactor.", "slab's_band_edges_from_the_vacuum_eV": {"r²SCAN+rVV10": {"highest_filled": -7.81, "lowest_empty": -4.6}, "HSE06-D3(BJ)": {"highest_filled": -8.55, "lowest_empty": -4.15}}}}, "precursor_on_the_clean_surfaces": {"Ru(0001)": {"cell": "1.01 nm², 64 atoms before the gas, 3×3 k-points and 540 eV", "doubts": ["Some of these results are doubtful; see the notes after them."], "whole_molecule": {"held_by": "10 bonds between its C and the face's Ru, 3 bonds between its Ru and the face's Ru and 1 bond between its O and the face's Ru", "shortest_distances_Å": {"its C to the face's Ru": 2.0, "its Ru to the face's Ru": 2.66, "its O to the face's Ru": 2.19}, "its_most_stretched_bond": "Ru–C, by 61%", "bader_charge_of_the_bound_molecule_e": -1.39, "binding_energy_eV": {"r²SCAN+rVV10": -4.17, "rev-vdW-DF2": -3.54}, "vibrations": "calculated", "desorption": {"log10_prefactor_per_second_at_250_C": 18.9, "log10_rate_constant_per_second": {"r²SCAN+rVV10": [-32.3, -22.5, -15.8], "rev-vdW-DF2": [-24.7, -16.3, -10.7], "optB88-vdW": [-20.7, -13.1, -8.0], "spread": [11.6, 9.4, 7.8]}}}, "fastest_reaction_by_r²SCAN+rVV10_at_250_C": {"equation": "Ru(tmm)(CO)₃ → C₇H₅O₃Ru* + H*, by C–H scission", "doubts": ["Its top is the highest structure on the lowest way through all that DFT's search calculated, and may be no true saddle.", "Some of these results are doubtful; see the notes after them."], "sort": "scission of one of its C–H bonds", "lengths_at_its_top_Å": {"C–H, parting": 1.57}, "bader_charge_of_the_gas's_atoms_at_its_end_e": -1.74, "reaction_energy_eV": {"r²SCAN+rVV10": -4.55, "rev-vdW-DF2": -3.88, "optB88-vdW": -3.49, "spread": "1.06 eV (23%)"}, "vibrations": "calculated", "log10_prefactor_per_second_at_250_C": 13.1, "notes_on_the_results": {"doubts": ["An approximate top stands in for its transition state, so its rate is rough."]}}, "other_reactions": [{"equation": "Ru(tmm)(CO)₃ → Ru(tmm)(CO)₂* + CO*", "doubts": ["Some of these results are doubtful; see the notes after them."], "r²SCAN+rVV10": {"reaction_energy_eV": -4.26}, "notes_on_the_results": {"doubts": ["At 250 °C its product mostly falls back.", "Its top has no imaginary vibration among the atoms that were moved, so it's very flat, or needs more of the face to move.", "Its reaction energy is that of a lower form of the product, to which no way was calculated."]}}], "notes_on_the_results": {"doubts": ["The bound molecule has a bond far longer than in the gas (Ru–C, by 61%), so it's only loosely called whole. Its binding, and the barriers that count from it, are those of a molecule that has already opened or partly come apart."]}}, "TiO₂": {"cell": "1.46 nm², 117 atoms before the gas, 1×1 k-points and 540 eV", "whole_molecule": {"held_by": "1 hydrogen bond between its O and the face's H", "shortest_distances_Å": {"its O to the face's H": 2.29}, "bader_charge_of_the_bound_molecule_e": 0.0, "binding_energy_eV": {"r²SCAN+rVV10": -0.84, "rev-vdW-DF2": -0.67, "optB88-vdW": -0.98, "HSE06-D3(BJ)": -1.03, "ωB97M-V": -0.87, "spread": "0.36 eV (43%)"}, "vibrations": "calculated", "desorption": {"log10_prefactor_per_second_at_250_C": 17.2, "log10_rate_constant_per_second": {"r²SCAN+rVV10": [8.5, 10.2, 11.3], "rev-vdW-DF2": [10.5, 11.8, 12.6], "optB88-vdW": [6.8, 8.8, 10.1], "HSE06-D3(BJ)": [6.3, 8.4, 9.8], "ωB97M-V": [8.1, 9.9, 11.0], "spread": [4.2, 3.4, 2.8]}}}, "fastest_reaction_by_r²SCAN+rVV10_at_250_C": {"equation": "O–H* + Ru(tmm)(CO)₃ → O–Ru(CO)₃(tmm·H)*", "doubts": ["Some of these results are doubtful; see the notes after them."], "sort": "addition of the face's O–H to its tmm ligand and its Ru", "lengths_at_its_top_Å": {"O–H, parting": 0.98, "H–C, forming": 2.0, "Ru–O, forming": 2.68}, "bader_charge_of_the_gas's_atoms_at_its_end_e": 0.75, "reaction_energy_eV": {"r²SCAN+rVV10": -1.5, "rev-vdW-DF2": -1.31, "optB88-vdW": -1.67, "HSE06-D3(BJ)": -1.63, "spread": "0.36 eV (24%)"}, "vibrations": "calculated", "log10_prefactor_per_second_at_250_C": 12.4, "notes_on_the_results": {"doubts": ["Its reaction energy is that of a lower form of the product, to which no way was calculated."]}}, "other_reactions": [{"equation": "Ru(tmm)(CO)₃ → Ru(tmm)(CO)₂* + CO", "doubts": ["Some of these results are doubtful; see the notes after them."], "r²SCAN+rVV10": {"reaction_energy_with_the_by_product_in_the_gas_eV": 0.86, "the_same_with_the_product_settled_to_a_lower_form_which_the_rates_do_not_use_eV": 0.73}, "notes_on_the_results": {"doubts": ["Another proposed path, which might be lower, came to nothing in DFT."]}}]}}, "inhibitor_on_the_clean_surfaces": {"Ru(0001)": {"cell": "1.01 nm², 64 atoms before the gas, 3×3 k-points and 540 eV", "whole_molecule": {"held_by": "4 bonds between its C and the face's Ru, 2 bonds between its O and the face's Ru and 1 bond between its H and the face's Ru", "shortest_distances_Å": {"its C to the face's Ru": 2.18, "its O to the face's Ru": 2.11, "its H to the face's Ru": 1.83}, "its_most_stretched_bond": "C–H, by 9%", "bader_charge_of_the_bound_molecule_e": -0.6, "binding_energy_eV": {"r²SCAN+rVV10": -2.17, "rev-vdW-DF2": -1.67, "optB88-vdW": -1.52, "spread": "0.65 eV (30%)"}, "vibrations": "calculated", "desorption": {"log10_prefactor_per_second_at_250_C": 20.0, "log10_rate_constant_per_second": {"r²SCAN+rVV10": [-6.1, -1.1, 2.3], "rev-vdW-DF2": [-0.2, 3.7, 6.3], "optB88-vdW": [1.5, 5.1, 7.5], "spread": [7.6, 6.2, 5.2]}}}, "fastest_reaction_by_r²SCAN+rVV10_at_250_C": {"equation": "Hacac → C₅H₇O₂* + H*, by C–H scission", "doubts": ["Some of these results are doubtful; see the notes after them."], "sort": "scission of one of its C–H bonds", "lengths_at_its_top_Å": {"C–H, parting": 1.39}, "bader_charge_of_the_gas's_atoms_at_its_end_e": -1.01, "reaction_energy_eV": {"r²SCAN+rVV10": -3.0, "rev-vdW-DF2": -2.44, "optB88-vdW": -2.28, "spread": "0.72 eV (24%)"}, "vibrations": "calculated", "notes_on_the_results": {"doubts": ["Its reaction energy is that of a lower form of the product, to which no way was calculated."]}}, "other_reactions": [{"equation": "Hacac → acac* + H*, by O–H scission", "doubts": ["Some of these results are doubtful; see the notes after them."], "r²SCAN+rVV10": {"reaction_energy_eV": -2.68}, "notes_on_the_results": {"doubts": ["Its reaction energy is that of a lower form of the product, to which no way was calculated."]}}]}, "TiO₂": {"cell": "1.46 nm², 117 atoms before the gas, 1×1 k-points and 540 eV", "whole_molecule": {"held_by": "2 bonds between its O and the face's Ti and 1 hydrogen bond between its H and the face's O", "shortest_distances_Å": {"its O to the face's Ti": 2.09, "its H to the face's O": 1.4}, "its_most_stretched_bond": "O–H, by 3%", "bader_charge_of_the_bound_molecule_e": 0.04, "binding_energy_eV": {"r²SCAN+rVV10": -1.24, "rev-vdW-DF2": -0.96, "optB88-vdW": -1.19, "HSE06-D3(BJ)": -1.18, "ωB97M-V": -1.22, "spread": "0.28 eV (23%)"}, "vibrations": "calculated", "desorption": {"log10_prefactor_per_second_at_250_C": 18.5, "log10_rate_constant_per_second": {"r²SCAN+rVV10": [4.7, 7.4, 9.1], "rev-vdW-DF2": [8.1, 10.1, 11.4], "optB88-vdW": [5.3, 7.9, 9.5], "HSE06-D3(BJ)": [5.5, 8.0, 9.7], "ωB97M-V": [4.9, 7.5, 9.3], "spread": [3.4, 2.7, 2.3]}}}, "fastest_reaction_by_r²SCAN+rVV10_at_250_C": {"equation": "OH* + Hacac → acac* + H₂O", "doubts": ["Some of these results are doubtful; see the notes after them."], "sort": "condensation of its O–H with the face's O–H group", "lengths_at_its_top_Å": {"O–H, parting": 1.11, "H–O, forming": 1.31, "Ti–O, forming": 2.32}, "reaction_energy_with_the_by_product_in_the_gas_eV": {"r²SCAN+rVV10": -0.07, "rev-vdW-DF2": 0.06, "optB88-vdW": -0.11, "HSE06-D3(BJ)": -0.06, "ωB97M-V": -0.01, "spread": "0.17 eV"}, "desorption_barrier_of_the_by_product_eV": {"r²SCAN+rVV10": 1.3, "rev-vdW-DF2": 1.12, "optB88-vdW": 1.19, "HSE06-D3(BJ)": 1.22, "ωB97M-V": 1.31, "spread": "0.19 eV (15%)"}, "vibrations": "calculated and estimated", "log10_prefactor_per_second_at_250_C": 12.9, "notes_on_the_results": {"doubts": ["Its rate has the by-product leave before the product takes its settled form. If the two go together, the reaction may last more readily than its rate says, by up to 1.6 decades in r²SCAN+rVV10 at 250 °C."]}}, "other_reactions": [{"equation": "Hacac → acac* + H*, by O–H scission", "r²SCAN+rVV10": {"reaction_energy_eV": -1.39}, "notes_on_the_results": {"doubts": ["No barrier was found.", "At 250 °C its product mostly falls back."]}}]}}, "inhibitor_layers": {"Ru(0001)": {"form": "a layer of C₅H₇O₂ from Hacac, held by C–Ru and O–Ru bonds (Hacac → C₅H₇O₂* + ½ H₂)", "molecules_in_the_cell": 4, "molecules_per_nm2": 2.5, "height_Å": 4.5, "bonds_to_the_face": {"C–Ru": {"for_each_molecule": 3.0, "mean_Å": 2.25}, "O–Ru": {"for_each_molecule": 1.8, "mean_Å": 2.17}}, "share_of_the_face_hidden_from_above": 0.89, "widest_opening_from_above_Å": 1.5, "widest_opening_with_one_missing_Å": 3.9, "energy_of_adding_the_first_eV": {"r²SCAN+rVV10": -2.35, "rev-vdW-DF2": -1.91, "optB88-vdW": -1.8, "spread": "0.55 eV (23%)"}}, "TiO₂": {"form": "a layer of C₅H₇O₂ from Hacac, held by O–Ti bonds, in place of some of the face's OH (Hacac + OH* → C₅H₇O₂* + H₂O)", "doubts": ["Some of these results are doubtful; see the notes after them."], "molecules_in_the_cell": 3, "molecules_per_nm2": 2.0, "height_Å": 3.3, "bonds_to_the_face": {"O–Ti": {"for_each_molecule": 2.0, "mean_Å": 2.01}}, "share_of_the_face_hidden_from_above": 0.64, "widest_opening_from_above_Å": 4.3, "widest_opening_with_one_missing_Å": 6.5, "face's_protons_left_in_the_cell": {"O–H": 3}, "energy_of_adding_the_first_eV": {"r²SCAN+rVV10": -1.05, "rev-vdW-DF2": -0.87, "optB88-vdW": -1.04, "HSE06-D3(BJ)": -1.08, "ωB97M-V": -1.09, "spread": "0.22 eV (21%)"}, "loss_by_heat": {"equation": "C₅H₇O₂* + H* → Hacac", "doubts": ["Some of these results are doubtful; see the notes after them."], "note": "In r²SCAN+rVV10 its top is crossed far faster than this, and the rate is set by the escape of what leaves.", "reaction_energy_with_the_by_product_adsorbed_eV": {"rev-vdW-DF2": 0.27, "optB88-vdW": 0.2, "HSE06-D3(BJ)": 0.27, "ωB97M-V": 0.29}, "reaction_energy_with_the_by_product_in_the_gas_eV": {"r²SCAN+rVV10": 1.89, "rev-vdW-DF2": 1.53, "optB88-vdW": 1.81, "HSE06-D3(BJ)": 1.9, "ωB97M-V": 2.01, "spread": "0.48 eV (25%)"}, "vibrations": "calculated", "log10_rate_per_molecule_per_second": {"r²SCAN+rVV10": [-2.7, 1.3, 4.1], "rev-vdW-DF2": [1.6, 4.8, 7.0], "optB88-vdW": [-1.7, 2.1, 4.7], "HSE06-D3(BJ)": [-2.9, 1.2, 4.0], "ωB97M-V": [-4.1, 0.2, 3.1], "spread": [5.7, 4.6, 3.9]}, "notes_on_the_results": {"doubts": ["A stretch of its way has no located saddle, and a higher one may lie there.", "The layer is crowded, in that its weakest molecule gains 1.0 eV less than a lone one in r²SCAN+rVV10. Any one molecule's loss can relieve that, so a fast loss may only thin the layer."]}}, "loss_by_H₂": {"equation": "C₅H₇O₂* + H₂ → Hacac + H*", "doubts": ["Some of these results are doubtful; see the notes after them."], "reaction_energy_with_the_by_product_in_the_gas_eV": {"r²SCAN+rVV10": 2.29, "rev-vdW-DF2": 2.09, "optB88-vdW": 2.37, "HSE06-D3(BJ)": 2.12, "ωB97M-V": 2.17, "spread": "0.28 eV (12%)"}, "vibrations": "calculated", "log10_rate_per_molecule_per_second": {"r²SCAN+rVV10": [-18.3, -13.1, -9.7], "rev-vdW-DF2": [-16.0, -11.3, -8.6], "optB88-vdW": [-19.4, -13.9, -10.3], "HSE06-D3(BJ)": [-16.3, -11.5, -8.4], "ωB97M-V": [-17.1, -12.7, -10.0], "spread": [3.4, 1.9]}, "notes_on_the_results": {"doubts": ["The layer is crowded, in that its weakest molecule gains 1.0 eV less than a lone one in r²SCAN+rVV10. Any one molecule's loss can relieve that, so a fast loss may only thin the layer."]}}, "notes_on_the_results": {"doubts": ["Its first molecule's energy is -1.05 eV in r²SCAN+rVV10, where the separate calculation of its reactions on the clean face gave -0.50, at another site or in another pose or cell."]}}}, "precursor_on_a_full_layer": {"Ru(0001)": {"cell": "1.57 nm², with 156 atoms in the slab and its layer, 2×2 k-points and a cutoff of 540 eV", "whole_molecule": {"held_by": "no bond or hydrogen bond, going by distances", "shortest_distances_Å": {"its O to an inhibitor's H": 2.35}, "height_of_its_Ru_above_the_undisturbed_layer's_highest_heavy_atom_Å": 0.3, "bader_charge_of_the_bound_molecule_e": -0.02, "binding_energy_eV": {"r²SCAN+rVV10": -0.61, "rev-vdW-DF2": -0.47, "optB88-vdW": -0.69, "spread": "0.22 eV (36%)"}, "vibrations": "estimated", "desorption": {"log10_prefactor_per_second_at_250_C": 17.6, "log10_rate_constant_per_second": {"r²SCAN+rVV10": [11.6, 12.8, "at once"], "rev-vdW-DF2": ["at once", "at once", "at once"], "optB88-vdW": [10.7, 12.0, 12.9]}}}, "other_reactions": [{"equation": "Ru(tmm)(CO)₃ → C₇H₅O₃Ru* + H*, by C–H scission"}, {"equation": "[C₅H₇O₂]* + Ru(tmm)(CO)₃ → [C₅H₇O₂]Ru(tmm)(CO)₂* + CO, where the inhibitor's group is in square brackets", "r²SCAN+rVV10": {"reaction_energy_with_the_by_product_in_the_gas_eV": 1.05}}]}}, "precursor_on_a_layer_with_one_molecule_missing": {"Ru(0001)": {"cell": "1.57 nm², with 142 atoms in the slab and its layer, 2×2 k-points and a cutoff of 540 eV", "whole_molecule": {"held_by": "no bond or hydrogen bond, going by distances", "shortest_distances_Å": {"its H to the face's Ru": 2.66}, "height_of_its_Ru_above_the_undisturbed_layer's_highest_heavy_atom_Å": 2.5, "bader_charge_of_the_bound_molecule_e": -0.03, "binding_energy_eV": {"r²SCAN+rVV10": -0.8, "rev-vdW-DF2": -0.64, "optB88-vdW": -0.85, "spread": "0.21 eV (26%)"}, "vibrations": "estimated", "desorption": {"log10_prefactor_per_second_at_250_C": 17.6, "log10_rate_constant_per_second": {"r²SCAN+rVV10": [9.4, 11.0, 12.0], "rev-vdW-DF2": [11.3, 12.5, "at once"], "optB88-vdW": [8.7, 10.4, 11.6], "spread": [2.1, null]}}}, "notes_on_the_results": {"doubts": ["The whole precursor binds more strongly once it has entered between the inhibitors, which is listed as a reaction."]}}, "TiO₂": {"note": "These take the layer as given, though r²SCAN+rVV10 doesn't show it to stay at 250 or 350 °C.", "cell": "1.46 nm², with 141 atoms in the slab and its layer, 1×1 k-points and a cutoff of 540 eV", "whole_molecule": {"held_by": "no bond or hydrogen bond, going by distances", "shortest_distances_Å": {"its O to the face's Ti": 3.26}, "height_of_its_Ru_above_the_undisturbed_layer's_highest_heavy_atom_Å": -0.9, "bader_charge_of_the_bound_molecule_e": -0.01, "binding_energy_eV": {"r²SCAN+rVV10": -0.79, "rev-vdW-DF2": -0.62, "optB88-vdW": -0.97, "HSE06-D3(BJ)": -0.88, "ωB97M-V": -0.85, "spread": "0.35 eV (44%)"}, "vibrations": "estimated", "desorption": {"log10_prefactor_per_second_at_250_C": 17.6, "log10_rate_constant_per_second": {"r²SCAN+rVV10": [9.5, 11.1, 12.1], "rev-vdW-DF2": [11.5, 12.7, "at once"], "optB88-vdW": [7.4, 9.4, 10.7], "HSE06-D3(BJ)": [8.4, 10.2, 11.4], "ωB97M-V": [8.7, 10.4, 11.6], "spread": [4.1, 3.3, null]}}}, "fastest_reaction_by_r²SCAN+rVV10_at_250_C": {"equation": "O–H* + Ru(tmm)(CO)₃ → O–Ru(CO)₃(tmm·H)*", "doubts": ["Some of these results are doubtful; see the notes after them."], "sort": "addition of the face's O–H to its tmm ligand and its Ru", "lengths_at_its_top_Å": {"O–H, parting": 1.55, "H–C, forming": 1.26, "Ru–O, forming": 3.23}, "vibrations": "calculated and estimated", "log10_prefactor_per_second_at_250_C": 12.7, "notes_on_the_results": {"doubts": ["By r²SCAN+rVV10 at 250 °C its product mostly falls back, so its rate rests on the assumed further step, and would be higher if that is quicker."]}}, "other_reactions": [{"equation": "[C₅H₇O₂]* + Ru(tmm)(CO)₃ → [C₅H₇O₂]Ru(tmm)(CO)₂* + CO, where the inhibitor's group is in square brackets", "doubts": ["Some of these results are doubtful; see the notes after them."], "r²SCAN+rVV10": {"reaction_energy_with_the_by_product_in_the_gas_eV": 1.25}, "notes_on_the_results": {"doubts": ["Its saddle wasn't followed down to the reactants and the products."]}}]}}, "comparison": {"about": "These are calculated steps on ideal slabs, and no forecast of whether or where a film grows, even where the methods agree. A rule that we built on such steps called 22 of 50 published cases of selective deposition rightly (44%), where always saying “no selectivity” gets 25. What follows comes from the same states as the rates above. The precursor's uptake is how often an empty site gains it for at least a second. Where the bound molecule stays that long, every collision is assumed to count, less any that a calculated saddle before that state turns back. Otherwise it's the collisions times the chance of its likeliest reaction that leaves its central atom there. It has a range where a product can fall back or carry that atom off, or where the whole molecule, if it ignored its neighbours, would fill most sites but leaves within a second, as the further step that uses that state up takes a second or no time. Where r²SCAN+rVV10 has a by-product leave within that second, its calculated exit is the further step, and gives no range. By our own criterion the inhibitor stays where a lone molecule takes the layer's form within 100 s at 100 Pa, and then can't return to the gas within a second. A form that loses an H to a metal, or an acidic one to a bare metallic nitride's N or a metal's adsorbed O (whose hop to the metal is assumed), stays instead unless it's over 0.2 eV uphill in free energy, with that H adsorbed or gone as H₂ at 0.1 Pa, and always where we lack the H's energy. The layer is then taken to be complete, unless heat removes one of its molecules, or takes one over the top of a scission on a metal (other than a β hydrogen's), within a second, which may only thin it, and the precursor then has no rate. Nor has it where a form that wouldn't last crosses such a top, or loses one of two fragments other than H, sooner than it returns to the gas. Otherwise, where no form stays the surface is taken to be clean, though a few molecules may still break there, and where only another form does, whose layer wasn't calculated, the precursor has no rate. A layer is full by our own cut-off on what a further molecule gains, and a missing molecule's site is as it was before the inhibitor came. Further bonds, cross-links and reactions of a molecule's leftover ligands are left out, and only a few sorts of loss were searched. A form that has given off a by-product is assumed not to return, though on a hydroxylated oxide it might, by taking a neighbouring OH's proton.", "the_inhibitor's_fate": {"Ru(0001)": {"note": "These leave out its decomposition, which has no calculated rate.", "r²SCAN+rVV10": ["stays unless it decomposes", "stays unless it decomposes", "stays unless it decomposes"], "rev-vdW-DF2": ["stays unless it decomposes", "stays unless it decomposes", "stays but may not fill its layer"], "optB88-vdW": ["stays unless it decomposes", "stays unless it decomposes", "stays but may not fill its layer"]}, "TiO₂": {"rev-vdW-DF2": ["thins or decomposes", "thins or decomposes", "thins or decomposes"], "optB88-vdW": ["stays", "thins or decomposes", "thins or decomposes"], "ωB97M-V": ["stays", "thins or decomposes", "thins or decomposes"]}}, "log10_of_the_precursor's_uptake_on_Ru(0001)_over_that_on_TiO₂": {"without the inhibitor": {"r²SCAN+rVV10": [9.1, 8.3, 7.8], "rev-vdW-DF2": [9.9, 8.9, 8.8], "optB88-vdW": [6.9, 6.5, 6.3], "spread": [3.0, 2.4, 2.5]}}, "at_250_C": {"the inhibitor": "By r²SCAN+rVV10, on Ru(0001) the inhibitor stays unless it decomposes, and on TiO₂ it thins or decomposes. On Ru(0001) no rate is given for the layer's loss by heat or H₂. On TiO₂ heat removes a better-held molecule of the layer in very roughly 10^-1 s (C₅H₇O₂* + H* → Hacac, +1.9 eV), which may only thin it, as it's crowded. What that leaves can differ from the calculated gap. The film's own surface is like Ru(0001), so in this model further doses of the inhibitor would fare on the film as they do there.", "without the inhibitor": "By r²SCAN+rVV10, on Ru(0001) the precursor binds by 4.2 eV and stays, and is assumed to be taken up at every collision, which is an upper limit, as any barrier on its way in is left out. On Ru(0001) its bound state already has a bond far longer than in the gas, and so is partly reacted. On TiO₂ the precursor is taken up by reacting (O–H* + Ru(tmm)(CO)₃ → O–Ru(CO)₃(tmm·H)*), at about 10^-4 s⁻¹. Its calculated uptake is at least tenfold faster on Ru(0001) by all 3 methods."}}}